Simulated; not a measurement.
{"material": "amorphous Al₀.₉Mg₀.₁O₁.₂₄N₀.₁₄ on GaN", "family": "amorphous insulators on GaN and silicon carbide", "design": {"channel": "GaN", "host": "Al", "guest": "Mg", "share": 0.1, "nitrogen": 0.1}, "what": "one periodic stack of amorphous Al₀.₉Mg₀.₁O₁.₂₄N₀.₁₄ and GaN(0001), with two interfaces", "formula": "Al51Ga120Mg6H18N129O78", "method": "Quenched from the melt with the learned potential PET-MAD, and partly relaxed in r²SCAN with the channel's inner planes held. The barriers use this stack's line-up, HSE06 edges for the channel, and dielectric-dependent PBE0 edges for the vibrating glass. The channel is two mirrored halves, whose backs are capped with hydrogen and face each other across a gap.", "check_against_measurements": {"summary": "Barriers for holes were compared with 18 photoemission values from three groups, mostly of simple oxides on GaN. A change of insulator within one group's values was 0.63 eV off, against 1.03 eV for predicting no change, but among the metal oxides alone it was hardly better than predicting no change. Barriers for electrons failed the same check (1.6 eV off, no better than no change), and oxynitrides, the interface's own dipole and the other properties are unchecked.", "properties": {"barrier for holes": {"bar": "missed, with an error in a change of 0.63 eV, where 0.5 was allowed and predicting no change gives 1.03", "least_change_taken_as_resolved": "0.65 eV"}}, "failed": {"barrier for electrons": "an error in a change of 1.63 eV, against a bar of 0.50 and 1.60 for predicting no change"}}, "known_limit": "Against 12 measured cases on GaN and SiC, ten of this method's conduction edges were within about 0.8 eV, as often high as low. MgO's was about 3 eV too low, and that of an oxide of Al and Ti 1.5 eV too high. So a change in the barrier for electrons between insulators was no better than predicting none.", "caveats": ["By our own rule, a cell is partly crystallised if its cations' strongest Bragg peak is over half a perfect crystal's. Glassy ones have 0.15 to 0.4 of it, and some lie between.", "The hybrid's gaps of these glasses can miss those of real films by about 2 eV either way. Silica's is 9.9 eV against a measured 8.9 (Afanas'ev and Stesmans, 2000), and MgO's barriers on GaN are 2.3 eV for holes and 0.1 for electrons, against a measured 1.2 and 2.8 (Supardan and colleagues, 2019)."], "against_photoemission": "This very pair wasn't compared. In the check's Al₂O₃ on GaN, the insulator's conduction edge over the channel's valence edge is 0.13 eV above the median of 3 series of measurements (whose values span 0.8 eV), and the barrier for holes is within 0.1 eV of the median of 2 series of measurements (whose values span 0.8 eV). Nitrogen moves the valence edge, and this design may miss by another amount.", "quench_ps": 13.8, "partly_crystallised": false, "strongest_bragg_peak_of_the_cations": 0.356, "barriers_ev": {"electrons": 2.26, "holes": 1.045}, "r2scan_gap_at_one_k_point_ev": 1.731, "largest_force_left_ev_angstrom": 0.053, "structure_from_learned_potential": {"lattice_angstrom": [[9.567, 5.524, 0.0], [-9.567, 5.524, 0.0], [0.0, 0.0, 45.742]], "sites_fractional": [["Ga", 0.9988, 0.5027, 0.6096], ["Ga", 0.1705, 0.8386, 0.6097], ["Ga", 0.0049, 0.006, 0.6154], ["Ga", 0.1726, 0.341, 0.6133], ["Ga", 0.3303, 0.6706, 0.6136], ["Ga", 0.3356, 0.177, 0.612], ["Ga", 0.5039, 0.5024, 0.6119], ["Ga", 0.6698, 0.8355, 0.616], ["Ga", 0.5015, 0.0014, 0.615], ["Ga", 0.6639, 0.3284, 0.6159], ["Ga", 0.8375, 0.6713, 0.6105], ["Ga", 0.8361, 0.1643, 0.6149], ["N", 0.1667, 0.6697, 0.597], ["N", 0.3393, 0.0085, 0.6], ["N", 0.1661, 0.1719, 0.5992], ["N", 0.3385, 0.5074, 0.5992], ["N", 0.5017, 0.8352, 0.6009], ["N", 0.5042, 0.3363, 0.5984], ["N", 0.6695, 0.6708, 0.5995], ["N", 0.8366, 0.9994, 0.6001], ["N", 0.6687, 0.165, 0.6005], ["N", 0.8283, 0.4982, 0.5992], ["N", 0.0032, 0.8406, 0.5986], ["N", 0.0015, 0.3344, 0.6], ["Ga", 0.1673, 0.6669, 0.5552], ["Ga", 0.3355, 0.002, 0.5566], ["Ga", 0.1658, 0.1669, 0.5566], ["Ga", 0.3339, 0.5011, 0.5565], ["Ga", 0.5007, 0.8337, 0.5575], ["Ga", 0.5013, 0.3338, 0.5563], ["Ga", 0.6666, 0.6678, 0.5566], ["Ga", 0.8339, 0.9997, 0.5574], ["Ga", 0.6671, 0.1666, 0.5575], ["Ga", 0.8314, 0.4988, 0.5563], ["Ga", 0.0003, 0.8352, 0.556], ["Ga", 0.9999, 0.3322, 0.5567], ["N", 0.0, 0.5, 0.5426], ["N", 0.1667, 0.8333, 0.5426], ["N", 0.0, 0.0, 0.5426], ["N", 0.1667, 0.3333, 0.5426], ["N", 0.3333, 0.6667, 0.5426], ["N", 0.3333, 0.1667, 0.5426], ["N", 0.5, 0.5, 0.5426], ["N", 0.6667, 0.8333, 0.5426], ["N", 0.5, 0.0, 0.5426], ["N", 0.6667, 0.3333, 0.5426], ["N", 0.8333, 0.6667, 0.5426], ["N", 0.8333, 0.1667, 0.5426], ["Ga", 0.0, 0.5, 0.4998], ["Ga", 0.1667, 0.8333, 0.4998], ["Ga", 0.0, 0.0, 0.4998], ["Ga", 0.1667, 0.3333, 0.4998], ["Ga", 0.3333, 0.6667, 0.4998], ["Ga", 0.3333, 0.1667, 0.4998], ["Ga", 0.5, 0.5, 0.4998], ["Ga", 0.6667, 0.8333, 0.4998], ["Ga", 0.5, 0.0, 0.4998], ["Ga", 0.6667, 0.3333, 0.4998], ["Ga", 0.8333, 0.6667, 0.4998], ["Ga", 0.8333, 0.1667, 0.4998], ["N", 0.1667, 0.6667, 0.4858], ["N", 0.3333, 1.0, 0.4858], ["N", 0.1667, 0.1667, 0.4858], ["N", 0.3333, 0.5, 0.4858], ["N", 0.5, 0.8333, 0.4858], ["N", 0.5, 0.3333, 0.4858], ["N", 0.6667, 0.6667, 0.4858], ["N", 0.8333, 1.0, 0.4858], ["N", 0.6667, 0.1667, 0.4858], ["N", 0.8333, 0.5, 0.4858], ["N", 0.0, 0.8333, 0.4858], ["N", 1.0, 0.3333, 0.4858], ["Ga", 0.1667, 0.6667, 0.443], ["Ga", 0.3333, 1.0, 0.443], ["Ga", 0.1667, 0.1667, 0.443], ["Ga", 0.3333, 0.5, 0.443], ["Ga", 0.5, 0.8333, 0.443], ["Ga", 0.5, 0.3333, 0.443], ["Ga", 0.6667, 0.6667, 0.443], ["Ga", 0.8333, 1.0, 0.443], ["Ga", 0.6667, 0.1667, 0.443], ["Ga", 0.8333, 0.5, 0.443], ["Ga", 0.0, 0.8333, 0.443], ["Ga", 1.0, 0.3333, 0.443], ["N", 0.0, 0.5, 0.4291], ["N", 0.1667, 0.8333, 0.4291], ["N", 0.0, 0.0, 0.4291], ["N", 0.1667, 0.3333, 0.4291], ["N", 0.3333, 0.6667, 0.4291], ["N", 0.3333, 0.1667, 0.4291], ["N", 0.5, 0.5, 0.4291], ["N", 0.6667, 0.8333, 0.4291], ["N", 0.5, 0.0, 0.4291], ["N", 0.6667, 0.3333, 0.4291], ["N", 0.8333, 0.6667, 0.4291], ["N", 0.8333, 0.1667, 0.4291], ["Ga", 0.0, 0.5, 0.3863], ["Ga", 0.1667, 0.8333, 0.3863], ["Ga", 0.0, 0.0, 0.3863], ["Ga", 0.1667, 0.3333, 0.3863], ["Ga", 0.3333, 0.6667, 0.3863], ["Ga", 0.3333, 0.1667, 0.3863], ["Ga", 0.5, 0.5, 0.3863], ["Ga", 0.6667, 0.8333, 0.3863], ["Ga", 0.5, 0.0, 0.3863], ["Ga", 0.6667, 0.3333, 0.3863], ["Ga", 0.8333, 0.6667, 0.3863], ["Ga", 0.8333, 0.1667, 0.3863], ["N", 0.1667, 0.6667, 0.3723], ["N", 0.3333, 1.0, 0.3723], ["N", 0.1667, 0.1667, 0.3723], ["N", 0.3333, 0.5, 0.3723], ["N", 0.5, 0.8333, 0.3723], ["N", 0.5, 0.3333, 0.3723], ["N", 0.6667, 0.6667, 0.3723], ["N", 0.8333, 1.0, 0.3723], ["N", 0.6667, 0.1667, 0.3723], ["N", 0.8333, 0.5, 0.3723], ["N", 0.0, 0.8333, 0.3723], ["N", 1.0, 0.3333, 0.3723], ["H", 0.3333, 1.0, 0.35], ["H", 0.1667, 0.1667, 0.35], ["H", 0.3333, 0.5, 0.35], ["H", 0.5, 0.8333, 0.35], ["H", 0.6667, 0.6667, 0.35], ["H", 0.6667, 0.1667, 0.35], ["H", 0.8333, 0.5, 0.35], ["H", 0.0, 0.8333, 0.35], ["H", 1.0, 0.3333, 0.35], ["Ga", 0.0008, 0.5017, 0.9978], ["Ga", 0.1582, 0.8253, 0.998], ["Ga", 0.0004, 0.9954, 0.9997], ["Ga", 0.1608, 0.3292, 0.0021], ["Ga", 0.3318, 0.666, 0.0006], ["Ga", 0.3343, 0.1691, 0.999], ["Ga", 0.4998, 0.5003, 0.0026], ["Ga", 0.6619, 0.8285, 0.0027], ["Ga", 0.4989, 0.9984, 0.0022], ["Ga", 0.6661, 0.3327, 0.0014], ["Ga", 0.8305, 0.6738, 0.9987], ["Ga", 0.8322, 0.1666, 0.0019], ["N", 0.1659, 0.6657, 0.0137], ["N", 0.3281, 0.9978, 0.0116], ["N", 0.1666, 0.1645, 0.014], ["N", 0.3293, 0.4971, 0.0139], ["N", 0.4957, 0.8319, 0.0157], ["N", 0.499, 0.3319, 0.0145], ["N", 0.6641, 0.6638, 0.0159], ["N", 0.8337, 0.9986, 0.013], ["N", 0.6656, 0.1664, 0.0152], ["N", 0.8331, 0.5038, 0.0117], ["N", 0.0002, 0.8323, 0.0147], ["N", 0.9973, 0.3337, 0.015], ["Ga", 0.1663, 0.6667, 0.0563], ["Ga", 0.3315, 0.9992, 0.056], ["Ga", 0.1668, 0.166, 0.0568], ["Ga", 0.3328, 0.5001, 0.0571], ["Ga", 0.4992, 0.8328, 0.0576], ["Ga", 0.4997, 0.3326, 0.0572], ["Ga", 0.6673, 0.6662, 0.0577], ["Ga", 0.8341, 0.9999, 0.0567], ["Ga", 0.6667, 0.1668, 0.0576], ["Ga", 0.8342, 0.5015, 0.0558], ["Ga", 0.0003, 0.833, 0.0567], ["Ga", 0.9998, 0.3342, 0.0572], ["N", 0.0, 0.5, 0.0708], ["N", 0.1667, 0.8333, 0.0708], ["N", 0.0, 0.0, 0.0708], ["N", 0.1667, 0.3333, 0.0708], ["N", 0.3333, 0.6667, 0.0708], ["N", 0.3333, 0.1667, 0.0708], ["N", 0.5, 0.5, 0.0708], ["N", 0.6667, 0.8333, 0.0708], ["N", 0.5, 0.0, 0.0708], ["N", 0.6667, 0.3333, 0.0708], ["N", 0.8333, 0.6667, 0.0708], ["N", 0.8333, 0.1667, 0.0708], ["Ga", 0.0, 0.5, 0.1136], ["Ga", 0.1667, 0.8333, 0.1136], ["Ga", 0.0, 0.0, 0.1136], ["Ga", 0.1667, 0.3333, 0.1136], ["Ga", 0.3333, 0.6667, 0.1136], ["Ga", 0.3333, 0.1667, 0.1136], ["Ga", 0.5, 0.5, 0.1136], ["Ga", 0.6667, 0.8333, 0.1136], ["Ga", 0.5, 0.0, 0.1136], ["Ga", 0.6667, 0.3333, 0.1136], ["Ga", 0.8333, 0.6667, 0.1136], ["Ga", 0.8333, 0.1667, 0.1136], ["N", 0.1667, 0.6667, 0.1276], ["N", 0.3333, 1.0, 0.1276], ["N", 0.1667, 0.1667, 0.1276], ["N", 0.3333, 0.5, 0.1276], ["N", 0.5, 0.8333, 0.1276], ["N", 0.5, 0.3333, 0.1276], ["N", 0.6667, 0.6667, 0.1276], ["N", 0.8333, 1.0, 0.1276], ["N", 0.6667, 0.1667, 0.1276], ["N", 0.8333, 0.5, 0.1276], ["N", 0.0, 0.8333, 0.1276], ["N", 1.0, 0.3333, 0.1276], ["Ga", 0.1667, 0.6667, 0.1703], ["Ga", 0.3333, 1.0, 0.1703], ["Ga", 0.1667, 0.1667, 0.1703], ["Ga", 0.3333, 0.5, 0.1703], ["Ga", 0.5, 0.8333, 0.1703], ["Ga", 0.5, 0.3333, 0.1703], ["Ga", 0.6667, 0.6667, 0.1703], ["Ga", 0.8333, 1.0, 0.1703], ["Ga", 0.6667, 0.1667, 0.1703], ["Ga", 0.8333, 0.5, 0.1703], ["Ga", 0.0, 0.8333, 0.1703], ["Ga", 1.0, 0.3333, 0.1703], ["N", 0.0, 0.5, 0.1843], ["N", 0.1667, 0.8333, 0.1843], ["N", 0.0, 0.0, 0.1843], ["N", 0.1667, 0.3333, 0.1843], ["N", 0.3333, 0.6667, 0.1843], ["N", 0.3333, 0.1667, 0.1843], ["N", 0.5, 0.5, 0.1843], ["N", 0.6667, 0.8333, 0.1843], ["N", 0.5, 0.0, 0.1843], ["N", 0.6667, 0.3333, 0.1843], ["N", 0.8333, 0.6667, 0.1843], ["N", 0.8333, 0.1667, 0.1843], ["Ga", 0.0, 0.5, 0.2271], ["Ga", 0.1667, 0.8333, 0.2271], ["Ga", 0.0, 0.0, 0.2271], ["Ga", 0.1667, 0.3333, 0.2271], ["Ga", 0.3333, 0.6667, 0.2271], ["Ga", 0.3333, 0.1667, 0.2271], ["Ga", 0.5, 0.5, 0.2271], ["Ga", 0.6667, 0.8333, 0.2271], ["Ga", 0.5, 0.0, 0.2271], ["Ga", 0.6667, 0.3333, 0.2271], ["Ga", 0.8333, 0.6667, 0.2271], ["Ga", 0.8333, 0.1667, 0.2271], ["N", 0.1667, 0.6667, 0.2411], ["N", 0.3333, 1.0, 0.2411], ["N", 0.1667, 0.1667, 0.2411], ["N", 0.3333, 0.5, 0.2411], ["N", 0.5, 0.8333, 0.2411], ["N", 0.5, 0.3333, 0.2411], ["N", 0.6667, 0.6667, 0.2411], ["N", 0.8333, 1.0, 0.2411], ["N", 0.6667, 0.1667, 0.2411], ["N", 0.8333, 0.5, 0.2411], ["N", 0.0, 0.8333, 0.2411], ["N", 1.0, 0.3333, 0.2411], ["H", 0.3333, 1.0, 0.2634], ["H", 0.1667, 0.1667, 0.2634], ["H", 0.3333, 0.5, 0.2634], ["H", 0.5, 0.8333, 0.2634], ["H", 0.6667, 0.6667, 0.2634], ["H", 0.6667, 0.1667, 0.2634], ["H", 0.8333, 0.5, 0.2634], ["H", 0.0, 0.8333, 0.2634], ["H", 1.0, 0.3333, 0.2634], ["O", 0.4925, 0.4855, 0.9616], ["O", 0.8294, 0.1964, 0.9612], ["Al", 0.1676, 0.1667, 0.9451], ["O", 0.6002, 0.2207, 0.8532], ["O", 0.8495, 0.4751, 0.7165], ["O", 0.5247, 0.6838, 0.9157], ["Al", 0.4914, 0.1621, 0.6827], ["O", 0.3454, 0.1422, 0.8742], ["N", 0.4101, 0.6638, 0.7558], ["Al", 0.6457, 0.302, 0.8878], ["O", 0.6724, 0.9401, 0.924], ["O", 0.8054, 0.2513, 0.7508], ["Al", 0.618, 0.441, 0.6733], ["O", 0.7499, 0.114, 0.8142], ["O", 0.8161, 0.4639, 0.8875], ["O", 0.5607, 0.5452, 0.7956], ["O", 0.344, 0.3474, 0.7579], ["Al", 0.6086, 0.0793, 0.8354], ["O", 0.135, 0.8973, 0.913], ["O", 0.5799, 0.8243, 0.8048], ["Mg", 0.7912, 0.271, 0.6796], ["Al", 0.0314, 0.2009, 0.887], ["O", 0.1075, 0.7786, 0.9588], ["O", 0.307, 0.0206, 0.6885], ["Al", 0.682, 0.3106, 0.7398], ["Al", 0.0583, 0.016, 0.822], ["O", 0.8294, 0.7359, 0.9617], ["Al", 0.9302, 0.4772, 0.8232], ["O", 0.0093, 0.6576, 0.834], ["Al", 0.0822, 0.2899, 0.71], ["O", 0.2084, 0.2415, 0.6973], ["O", 0.1322, 0.2783, 0.8567], ["N", 0.8334, 0.7804, 0.9078], ["Al", 0.7046, 0.0357, 0.892], ["O", 0.3365, 0.6772, 0.8672], ["Al", 0.8526, 0.0197, 0.6781], ["Al", 0.9962, 0.3278, 0.9465], ["N", 0.6456, 0.3064, 0.657], ["Al", 0.798, 0.595, 0.7297], ["Al", 0.3996, 0.516, 0.7771], ["O", 0.9326, 0.7523, 0.7438], ["O", 0.4507, 0.0336, 0.8149], ["Al", 0.4486, 0.4573, 0.8267], ["O", 0.8368, 0.1471, 0.6548], ["O", 0.3689, 0.8413, 0.9175], ["O", 0.0858, 0.3022, 0.7496], ["O", 0.0219, 0.0244, 0.6571], ["O", 0.6795, 0.18, 0.9085], ["Al", 0.6648, 0.1613, 0.9469], ["Al", 0.1633, 0.2107, 0.7658], ["Al", 0.2921, 0.8355, 0.6761], ["Mg", 0.8572, 0.687, 0.8194], ["N", 0.7646, 0.9523, 0.7601], ["O", 0.0825, 0.0358, 0.7504], ["N", 0.5709, 0.9559, 0.865], ["O", 0.3527, 0.6693, 0.9599], ["O", 0.2085, 0.3947, 0.6534], ["Al", 0.5147, 0.3504, 0.9436], ["Al", 0.8602, 0.8714, 0.8683], ["O", 0.1252, 0.2906, 0.9614], ["O", 0.477, 0.3158, 0.6969], ["O", 0.3198, 0.2109, 0.6512], ["Al", 0.7631, 0.7448, 0.6752], ["N", 0.683, 0.84, 0.6576], ["Mg", 0.2086, 0.8722, 0.8163], ["Al", 0.0133, 0.6801, 0.6636], ["Al", 0.1499, 0.508, 0.6678], ["O", 0.5469, 0.2201, 0.7695], ["O", 0.5102, 0.4883, 0.6525], ["O", 0.6259, 0.2931, 0.9609], ["O", 0.8626, 0.6881, 0.6522], ["Al", 0.7071, 0.0686, 0.7382], ["O", 0.8626, 0.9328, 0.8277], ["O", 0.4157, 0.7954, 0.699], ["O", 0.6959, 0.0044, 0.7017], ["O", 0.0616, 0.5367, 0.7542], ["O", 0.1053, 0.6356, 0.8986], ["O", 0.1086, 0.6939, 0.6959], ["Al", 0.126, 0.3412, 0.8221], ["Al", 0.7068, 0.7918, 0.9323], ["Al", 0.6083, 0.4013, 0.7892], ["Al", 0.442, 0.0376, 0.7756], ["O", 0.2525, 0.8971, 0.7692], ["O", 0.3396, 0.2087, 0.9572], ["Al", 0.0781, 0.8781, 0.7633], ["O", 0.018, 0.4831, 0.959], ["Al", 0.7593, 0.9683, 0.8041], ["O", 0.2046, 0.5233, 0.7062], ["Al", 0.5019, 0.8433, 0.9429], ["O", 0.5365, 0.972, 0.7565], ["O", 0.2869, 0.675, 0.653], ["O", 0.9993, 0.3812, 0.8035], ["O", 0.7817, 0.4727, 0.8061], ["N", 0.5689, 0.401, 0.9058], ["Al", 0.4755, 0.4069, 0.7292], ["O", 0.4786, 0.3195, 0.8193], ["O", 0.4806, 0.9761, 0.6576], ["O", 0.6194, 0.1874, 0.7104], ["O", 0.9874, 0.3676, 0.6933], ["O", 0.9851, 0.3196, 0.9076], ["Al", 0.156, 0.6637, 0.8534], ["O", 0.0197, 0.8594, 0.7996], ["Al", 0.3781, 0.6336, 0.7165], ["O", 0.9462, 0.1162, 0.7108], ["O", 0.1482, 0.1713, 0.9081], ["O", 0.0315, 0.466, 0.8544], ["Al", 0.3475, 0.3746, 0.6736], ["O", 0.6147, 0.79, 0.9646], ["Al", 0.1849, 0.7723, 0.9245], ["O", 0.0934, 0.1807, 0.8016], ["Al", 0.192, 0.979, 0.8786], ["O", 0.53, 0.0014, 0.962], ["Al", 0.4021, 0.5838, 0.8868], ["O", 0.2467, 0.7134, 0.8156], ["O", 0.4509, 0.4948, 0.8632], ["Al", 0.9822, 0.8371, 0.9383], ["N", 0.6426, 0.4579, 0.7485], ["O", 0.8573, 0.8723, 0.7008], ["Al", 0.9042, 0.966, 0.7344], ["Al", 0.7418, 0.5875, 0.8903], ["O", 0.0055, 0.5241, 0.6502], ["O", 0.043, 0.9533, 0.8604], ["Al", 0.5678, 0.895, 0.6773], ["O", 0.8662, 0.0471, 0.882], ["Al", 0.4118, 0.1569, 0.837], ["O", 0.7072, 0.5916, 0.696], ["Mg", 0.3415, 0.3119, 0.8879], ["O", 0.2397, 0.0635, 0.8217], ["O", 0.3038, 0.4545, 0.9131], ["Al", 0.9772, 0.4643, 0.8908], ["Al", 0.0334, 0.5294, 0.7161], ["Al", 0.5661, 0.8298, 0.7666], ["O", 0.251, 0.8606, 0.8632], ["Mg", 0.2346, 0.6866, 0.7727], ["Al", 0.4, 0.8584, 0.8789], ["N", 0.3049, 0.4788, 0.8115], ["O", 0.4286, 0.5098, 0.7058], ["Mg", 0.4077, 0.6978, 0.8251], ["O", 0.0397, 0.0024, 0.9592], ["Al", 0.9756, 0.3584, 0.7658], ["Al", 0.1909, 0.0907, 0.6759], ["O", 0.763, 0.6811, 0.8566], ["O", 0.1601, 0.8321, 0.65], ["Al", 0.4051, 0.5583, 0.9422]]}, "structure_after_r2scan": {"lattice_angstrom": [[9.567, 5.524, 0.0], [-9.567, 5.524, 0.0], [0.0, 0.0, 45.742]], "sites_fractional": [["Ga", 0.9979, 0.5025, 0.6101], ["Ga", 0.1692, 0.8378, 0.6098], ["Ga", 0.0037, 0.0055, 0.6155], ["Ga", 0.1718, 0.341, 0.6135], ["Ga", 0.3291, 0.6704, 0.6139], ["Ga", 0.3342, 0.1765, 0.6121], ["Ga", 0.5024, 0.5017, 0.6119], ["Ga", 0.6676, 0.8352, 0.6158], ["Ga", 0.5003, 0.0012, 0.615], ["Ga", 0.6626, 0.3276, 0.6159], ["Ga", 0.8362, 0.671, 0.6104], ["Ga", 0.8356, 0.1635, 0.6151], ["N", 0.1654, 0.6691, 0.597], ["N", 0.3379, 0.0081, 0.6], ["N", 0.1647, 0.1717, 0.5991], ["N", 0.3375, 0.5074, 0.5992], ["N", 0.4998, 0.835, 0.6006], ["N", 0.5028, 0.3358, 0.5983], ["N", 0.6684, 0.6704, 0.5994], ["N", 0.8356, 0.9988, 0.6], ["N", 0.6683, 0.1645, 0.6005], ["N", 0.828, 0.4983, 0.5992], ["N", 0.0023, 0.8404, 0.5985], ["N", 0.0009, 0.3346, 0.6001], ["Ga", 0.1671, 0.6668, 0.5555], ["Ga", 0.3354, 0.002, 0.5567], ["Ga", 0.1656, 0.1669, 0.5567], ["Ga", 0.3338, 0.5012, 0.5567], ["Ga", 0.5003, 0.8337, 0.5575], ["Ga", 0.501, 0.3337, 0.5564], ["Ga", 0.6664, 0.6677, 0.5567], ["Ga", 0.8338, 0.9997, 0.5575], ["Ga", 0.667, 0.1663, 0.5576], ["Ga", 0.8315, 0.4988, 0.5565], ["Ga", 0.0003, 0.8353, 0.5562], ["Ga", 0.9999, 0.3323, 0.557], ["N", 0.0, 0.5, 0.5426], ["N", 0.1667, 0.8333, 0.5426], ["N", 0.0, 0.0, 0.5426], ["N", 0.1667, 0.3333, 0.5426], ["N", 0.3333, 0.6667, 0.5426], ["N", 0.3333, 0.1667, 0.5426], ["N", 0.5, 0.5, 0.5426], ["N", 0.6667, 0.8333, 0.5426], ["N", 0.5, 0.0, 0.5426], ["N", 0.6667, 0.3333, 0.5426], ["N", 0.8333, 0.6667, 0.5426], ["N", 0.8333, 0.1667, 0.5426], ["Ga", 0.0, 0.5, 0.4998], ["Ga", 0.1667, 0.8333, 0.4998], ["Ga", 0.0, 0.0, 0.4998], ["Ga", 0.1667, 0.3333, 0.4998], ["Ga", 0.3333, 0.6667, 0.4998], ["Ga", 0.3333, 0.1667, 0.4998], ["Ga", 0.5, 0.5, 0.4998], ["Ga", 0.6667, 0.8333, 0.4998], ["Ga", 0.5, 0.0, 0.4998], ["Ga", 0.6667, 0.3333, 0.4998], ["Ga", 0.8333, 0.6667, 0.4998], ["Ga", 0.8333, 0.1667, 0.4998], ["N", 0.1667, 0.6667, 0.4858], ["N", 0.3333, 1.0, 0.4858], ["N", 0.1667, 0.1667, 0.4858], ["N", 0.3333, 0.5, 0.4858], ["N", 0.5, 0.8333, 0.4858], ["N", 0.5, 0.3333, 0.4858], ["N", 0.6667, 0.6667, 0.4858], ["N", 0.8333, 1.0, 0.4858], ["N", 0.6667, 0.1667, 0.4858], ["N", 0.8333, 0.5, 0.4858], ["N", 0.0, 0.8333, 0.4858], ["N", 1.0, 0.3333, 0.4858], ["Ga", 0.1667, 0.6667, 0.443], ["Ga", 0.3333, 1.0, 0.443], ["Ga", 0.1667, 0.1667, 0.443], ["Ga", 0.3333, 0.5, 0.443], ["Ga", 0.5, 0.8333, 0.443], ["Ga", 0.5, 0.3333, 0.443], ["Ga", 0.6667, 0.6667, 0.443], ["Ga", 0.8333, 1.0, 0.443], ["Ga", 0.6667, 0.1667, 0.443], ["Ga", 0.8333, 0.5, 0.443], ["Ga", 0.0, 0.8333, 0.443], ["Ga", 1.0, 0.3333, 0.443], ["N", 0.0, 0.5, 0.4291], ["N", 0.1667, 0.8333, 0.4291], ["N", 0.0, 0.0, 0.4291], ["N", 0.1667, 0.3333, 0.4291], ["N", 0.3333, 0.6667, 0.4291], ["N", 0.3333, 0.1667, 0.4291], ["N", 0.5, 0.5, 0.4291], ["N", 0.6667, 0.8333, 0.4291], ["N", 0.5, 0.0, 0.4291], ["N", 0.6667, 0.3333, 0.4291], ["N", 0.8333, 0.6667, 0.4291], ["N", 0.8333, 0.1667, 0.4291], ["Ga", 0.0, 0.5, 0.3863], ["Ga", 0.1667, 0.8333, 0.3863], ["Ga", 0.0, 0.0, 0.3863], ["Ga", 0.1667, 0.3333, 0.3863], ["Ga", 0.3333, 0.6667, 0.3863], ["Ga", 0.3333, 0.1667, 0.3863], ["Ga", 0.5, 0.5, 0.3863], ["Ga", 0.6667, 0.8333, 0.3863], ["Ga", 0.5, 0.0, 0.3863], ["Ga", 0.6667, 0.3333, 0.3863], ["Ga", 0.8333, 0.6667, 0.3863], ["Ga", 0.8333, 0.1667, 0.3863], ["N", 0.1667, 0.6667, 0.3723], ["N", 0.3333, 1.0, 0.3723], ["N", 0.1667, 0.1667, 0.3723], ["N", 0.3333, 0.5, 0.3723], ["N", 0.5, 0.8333, 0.3723], ["N", 0.5, 0.3333, 0.3723], ["N", 0.6667, 0.6667, 0.3723], ["N", 0.8333, 1.0, 0.3723], ["N", 0.6667, 0.1667, 0.3723], ["N", 0.8333, 0.5, 0.3723], ["N", 0.0, 0.8333, 0.3723], ["N", 1.0, 0.3333, 0.3723], ["H", 0.3333, 1.0, 0.35], ["H", 0.1667, 0.1667, 0.35], ["H", 0.3333, 0.5, 0.35], ["H", 0.5, 0.8333, 0.35], ["H", 0.6667, 0.6667, 0.35], ["H", 0.6667, 0.1667, 0.35], ["H", 0.8333, 0.5, 0.35], ["H", 0.0, 0.8333, 0.35], ["H", 1.0, 0.3333, 0.35], ["Ga", 0.0024, 0.4997, 0.9981], ["Ga", 0.1601, 0.8244, 0.9981], ["Ga", 0.0005, 0.9928, 0.9997], ["Ga", 0.1608, 0.3265, 0.0017], ["Ga", 0.3327, 0.6646, 0.0006], ["Ga", 0.3348, 0.1673, 0.9987], ["Ga", 0.5011, 0.499, 0.002], ["Ga", 0.6641, 0.8265, 0.0015], ["Ga", 0.5, 0.9969, 0.0021], ["Ga", 0.6659, 0.3304, 0.001], ["Ga", 0.834, 0.6682, 0.9988], ["Ga", 0.8327, 0.1655, 0.0015], ["N", 0.1671, 0.6642, 0.0139], ["N", 0.33, 0.9973, 0.0118], ["N", 0.1671, 0.1623, 0.0139], ["N", 0.3301, 0.4952, 0.0137], ["N", 0.4983, 0.8303, 0.0154], ["N", 0.4993, 0.3305, 0.0144], ["N", 0.6663, 0.6624, 0.0154], ["N", 0.8342, 0.9973, 0.0129], ["N", 0.6662, 0.165, 0.0151], ["N", 0.8339, 0.4987, 0.0124], ["N", 0.0013, 0.8309, 0.0149], ["N", 0.9982, 0.3313, 0.0151], ["Ga", 0.1664, 0.6665, 0.0563], ["Ga", 0.3317, 0.9992, 0.0558], ["Ga", 0.1668, 0.1657, 0.0566], ["Ga", 0.3327, 0.4997, 0.0568], ["Ga", 0.4996, 0.8327, 0.0573], ["Ga", 0.4997, 0.3326, 0.057], ["Ga", 0.6674, 0.6662, 0.0572], ["Ga", 0.8339, 0.9998, 0.0564], ["Ga", 0.6668, 0.1668, 0.0574], ["Ga", 0.8341, 0.5007, 0.0558], ["Ga", 0.0003, 0.8329, 0.0567], ["Ga", 0.9998, 0.3339, 0.0571], ["N", 0.0, 0.5, 0.0708], ["N", 0.1667, 0.8333, 0.0708], ["N", 0.0, 0.0, 0.0708], ["N", 0.1667, 0.3333, 0.0708], ["N", 0.3333, 0.6667, 0.0708], ["N", 0.3333, 0.1667, 0.0708], ["N", 0.5, 0.5, 0.0708], ["N", 0.6667, 0.8333, 0.0708], ["N", 0.5, 0.0, 0.0708], ["N", 0.6667, 0.3333, 0.0708], ["N", 0.8333, 0.6667, 0.0708], ["N", 0.8333, 0.1667, 0.0708], ["Ga", 0.0, 0.5, 0.1136], ["Ga", 0.1667, 0.8333, 0.1136], ["Ga", 0.0, 0.0, 0.1136], ["Ga", 0.1667, 0.3333, 0.1136], ["Ga", 0.3333, 0.6667, 0.1136], ["Ga", 0.3333, 0.1667, 0.1136], ["Ga", 0.5, 0.5, 0.1136], ["Ga", 0.6667, 0.8333, 0.1136], ["Ga", 0.5, 0.0, 0.1136], ["Ga", 0.6667, 0.3333, 0.1136], ["Ga", 0.8333, 0.6667, 0.1136], ["Ga", 0.8333, 0.1667, 0.1136], ["N", 0.1667, 0.6667, 0.1276], ["N", 0.3333, 1.0, 0.1276], ["N", 0.1667, 0.1667, 0.1276], ["N", 0.3333, 0.5, 0.1276], ["N", 0.5, 0.8333, 0.1276], ["N", 0.5, 0.3333, 0.1276], ["N", 0.6667, 0.6667, 0.1276], ["N", 0.8333, 1.0, 0.1276], ["N", 0.6667, 0.1667, 0.1276], ["N", 0.8333, 0.5, 0.1276], ["N", 0.0, 0.8333, 0.1276], ["N", 1.0, 0.3333, 0.1276], ["Ga", 0.1667, 0.6667, 0.1703], ["Ga", 0.3333, 1.0, 0.1703], ["Ga", 0.1667, 0.1667, 0.1703], ["Ga", 0.3333, 0.5, 0.1703], ["Ga", 0.5, 0.8333, 0.1703], ["Ga", 0.5, 0.3333, 0.1703], ["Ga", 0.6667, 0.6667, 0.1703], ["Ga", 0.8333, 1.0, 0.1703], ["Ga", 0.6667, 0.1667, 0.1703], ["Ga", 0.8333, 0.5, 0.1703], ["Ga", 0.0, 0.8333, 0.1703], ["Ga", 1.0, 0.3333, 0.1703], ["N", 0.0, 0.5, 0.1843], ["N", 0.1667, 0.8333, 0.1843], ["N", 0.0, 0.0, 0.1843], ["N", 0.1667, 0.3333, 0.1843], ["N", 0.3333, 0.6667, 0.1843], ["N", 0.3333, 0.1667, 0.1843], ["N", 0.5, 0.5, 0.1843], ["N", 0.6667, 0.8333, 0.1843], ["N", 0.5, 0.0, 0.1843], ["N", 0.6667, 0.3333, 0.1843], ["N", 0.8333, 0.6667, 0.1843], ["N", 0.8333, 0.1667, 0.1843], ["Ga", 0.0, 0.5, 0.2271], ["Ga", 0.1667, 0.8333, 0.2271], ["Ga", 0.0, 0.0, 0.2271], ["Ga", 0.1667, 0.3333, 0.2271], ["Ga", 0.3333, 0.6667, 0.2271], ["Ga", 0.3333, 0.1667, 0.2271], ["Ga", 0.5, 0.5, 0.2271], ["Ga", 0.6667, 0.8333, 0.2271], ["Ga", 0.5, 0.0, 0.2271], ["Ga", 0.6667, 0.3333, 0.2271], ["Ga", 0.8333, 0.6667, 0.2271], ["Ga", 0.8333, 0.1667, 0.2271], ["N", 0.1667, 0.6667, 0.2411], ["N", 0.3333, 1.0, 0.2411], ["N", 0.1667, 0.1667, 0.2411], ["N", 0.3333, 0.5, 0.2411], ["N", 0.5, 0.8333, 0.2411], ["N", 0.5, 0.3333, 0.2411], ["N", 0.6667, 0.6667, 0.2411], ["N", 0.8333, 1.0, 0.2411], ["N", 0.6667, 0.1667, 0.2411], ["N", 0.8333, 0.5, 0.2411], ["N", 0.0, 0.8333, 0.2411], ["N", 1.0, 0.3333, 0.2411], ["H", 0.3333, 1.0, 0.2634], ["H", 0.1667, 0.1667, 0.2634], ["H", 0.3333, 0.5, 0.2634], ["H", 0.5, 0.8333, 0.2634], ["H", 0.6667, 0.6667, 0.2634], ["H", 0.6667, 0.1667, 0.2634], ["H", 0.8333, 0.5, 0.2634], ["H", 0.0, 0.8333, 0.2634], ["H", 1.0, 0.3333, 0.2634], ["O", 0.4896, 0.4816, 0.9611], ["O", 0.8282, 0.1952, 0.9609], ["Al", 0.1631, 0.1598, 0.9449], ["O", 0.5992, 0.2183, 0.8529], ["O", 0.8523, 0.481, 0.7182], ["O", 0.5188, 0.6833, 0.9147], ["Al", 0.4887, 0.1647, 0.6831], ["O", 0.3434, 0.1406, 0.8741], ["N", 0.4102, 0.6633, 0.7558], ["Al", 0.6434, 0.3017, 0.8872], ["O", 0.6657, 0.9424, 0.9225], ["O", 0.8069, 0.2499, 0.7505], ["Al", 0.616, 0.4397, 0.6732], ["O", 0.7509, 0.1106, 0.8142], ["O", 0.8142, 0.4636, 0.8873], ["O", 0.5602, 0.5448, 0.7955], ["O", 0.3434, 0.3473, 0.7576], ["Al", 0.6074, 0.0768, 0.8345], ["O", 0.1292, 0.8926, 0.9128], ["O", 0.5784, 0.8227, 0.8046], ["Mg", 0.7857, 0.262, 0.6804], ["Al", 0.0287, 0.1996, 0.8867], ["O", 0.1214, 0.7846, 0.9592], ["O", 0.3053, 0.0218, 0.6882], ["Al", 0.6842, 0.3129, 0.74], ["Al", 0.0586, 0.0142, 0.8218], ["O", 0.839, 0.7091, 0.961], ["Al", 0.9296, 0.4762, 0.8232], ["O", 0.0074, 0.6553, 0.8342], ["Al", 0.073, 0.2795, 0.7107], ["O", 0.2033, 0.2407, 0.6968], ["O", 0.1359, 0.2793, 0.8573], ["N", 0.8302, 0.7809, 0.9076], ["Al", 0.7018, 0.0379, 0.8905], ["O", 0.3308, 0.6749, 0.8672], ["Al", 0.85, 0.0167, 0.6788], ["Al", 0.9959, 0.3256, 0.9462], ["N", 0.6426, 0.3044, 0.6568], ["Al", 0.7963, 0.5988, 0.73], ["Al", 0.3999, 0.5159, 0.7771], ["O", 0.9259, 0.7672, 0.7434], ["O", 0.4504, 0.0332, 0.8142], ["Al", 0.4484, 0.4577, 0.8266], ["O", 0.839, 0.1464, 0.6548], ["O", 0.3685, 0.842, 0.9173], ["O", 0.0852, 0.3016, 0.7498], ["O", 0.0206, 0.023, 0.6569], ["O", 0.6774, 0.1799, 0.9079], ["Al", 0.6636, 0.159, 0.9462], ["Al", 0.1633, 0.2108, 0.7661], ["Al", 0.2901, 0.8364, 0.6764], ["Mg", 0.8584, 0.687, 0.8195], ["N", 0.7649, 0.9445, 0.7602], ["O", 0.0875, 0.0377, 0.7505], ["N", 0.5677, 0.9511, 0.8638], ["O", 0.3587, 0.6707, 0.9601], ["O", 0.2086, 0.3969, 0.6532], ["Al", 0.5125, 0.3474, 0.9428], ["Al", 0.8595, 0.8694, 0.8677], ["O", 0.1211, 0.2838, 0.9614], ["O", 0.4716, 0.3175, 0.6964], ["O", 0.3168, 0.211, 0.651], ["Al", 0.7559, 0.7406, 0.6745], ["N", 0.6784, 0.8391, 0.6573], ["Mg", 0.2151, 0.8757, 0.8158], ["Al", 0.0106, 0.6805, 0.6642], ["Al", 0.1496, 0.5084, 0.6681], ["O", 0.5499, 0.2221, 0.7695], ["O", 0.5093, 0.4882, 0.6523], ["O", 0.623, 0.2892, 0.9606], ["O", 0.86, 0.6876, 0.6518], ["Al", 0.7168, 0.0662, 0.739], ["O", 0.8622, 0.9265, 0.8272], ["O", 0.4145, 0.7985, 0.6991], ["O", 0.6952, 0.0107, 0.7013], ["O", 0.0619, 0.5368, 0.7549], ["O", 0.1039, 0.6339, 0.8992], ["O", 0.1046, 0.6979, 0.6966], ["Al", 0.127, 0.3399, 0.8223], ["Al", 0.6996, 0.7984, 0.9283], ["Al", 0.6082, 0.4019, 0.7891], ["Al", 0.4469, 0.0395, 0.7749], ["O", 0.2563, 0.899, 0.7685], ["O", 0.3363, 0.2039, 0.957], ["Al", 0.083, 0.8815, 0.7634], ["O", 0.0215, 0.481, 0.9595], ["Al", 0.7587, 0.9638, 0.8039], ["O", 0.203, 0.5333, 0.706], ["Al", 0.4993, 0.8425, 0.9425], ["O", 0.5426, 0.9739, 0.7563], ["O", 0.2852, 0.6756, 0.6529], ["O", 0.9989, 0.3794, 0.804], ["O", 0.7826, 0.4718, 0.8056], ["N", 0.568, 0.4011, 0.9054], ["Al", 0.4746, 0.4091, 0.7291], ["O", 0.4794, 0.3202, 0.8195], ["O", 0.4783, 0.975, 0.657], ["O", 0.6177, 0.1949, 0.71], ["O", 0.9849, 0.3641, 0.6944], ["O", 0.983, 0.3182, 0.9074], ["Al", 0.1542, 0.6627, 0.8532], ["O", 0.0242, 0.8578, 0.7995], ["Al", 0.3759, 0.6359, 0.7165], ["O", 0.9414, 0.1061, 0.7122], ["O", 0.1428, 0.1672, 0.9082], ["O", 0.0304, 0.465, 0.8547], ["Al", 0.3456, 0.3754, 0.6739], ["O", 0.6249, 0.7937, 0.963], ["Al", 0.1851, 0.7723, 0.9244], ["O", 0.0915, 0.1785, 0.8018], ["Al", 0.1904, 0.9768, 0.8787], ["O", 0.5303, 0.9997, 0.9621], ["Al", 0.3944, 0.5798, 0.8863], ["O", 0.247, 0.7143, 0.8157], ["O", 0.4486, 0.4948, 0.8631], ["Al", 0.9768, 0.8301, 0.9379], ["N", 0.6411, 0.4594, 0.7484], ["O", 0.8498, 0.8676, 0.6999], ["Al", 0.903, 0.9478, 0.735], ["Al", 0.7387, 0.5857, 0.8906], ["O", 0.0051, 0.5247, 0.6508], ["O", 0.0428, 0.9537, 0.8604], ["Al", 0.5662, 0.8973, 0.6774], ["O", 0.8634, 0.0473, 0.8812], ["Al", 0.412, 0.1569, 0.8369], ["O", 0.705, 0.5898, 0.6958], ["Mg", 0.3317, 0.308, 0.8867], ["O", 0.2404, 0.064, 0.8215], ["O", 0.2994, 0.4523, 0.9131], ["Al", 0.9754, 0.4644, 0.8909], ["Al", 0.0344, 0.5312, 0.7167], ["Al", 0.5664, 0.8282, 0.7665], ["O", 0.2491, 0.8594, 0.8633], ["Mg", 0.2358, 0.6831, 0.7733], ["Al", 0.3983, 0.8567, 0.8786], ["N", 0.3041, 0.4784, 0.8113], ["O", 0.4244, 0.5107, 0.7056], ["Mg", 0.4085, 0.6987, 0.8255], ["O", 0.0335, 0.9956, 0.9592], ["Al", 0.9756, 0.358, 0.7663], ["Al", 0.1885, 0.0913, 0.6758], ["O", 0.7635, 0.6797, 0.8568], ["O", 0.1579, 0.8306, 0.6499], ["Al", 0.4043, 0.5561, 0.9416]]}, "definitions": "The barrier for holes is the channel's valence edge less the insulator's, and that for electrons is the insulator's conduction edge less the channel's. By our own rule, the glass's valence edge passes over one filled level for every 20 anions, which in oxides usually puts it 0.2 to 0.7 eV under the highest, and with nitrogen can put it further. Its conduction edge passes over up to as many empty levels that are spread over fewer than ten atoms.", "run_times": ["r²SCAN and HSE06 on the channel's crystal (4 atoms): 11 s on 16 vCPUs (Intel Xeon).", "melt, quench and vibrations of the glass with PET-MAD, 6 runs (124 atoms): 2,934 to 4,886 s each on 4 vCPUs (AMD EPYC).", "r²SCAN relaxation of the glass in the DFT code, 6 runs (124 atoms): 130 to 419 s each on 16 vCPUs (Intel Xeon).", "levels of the glass in the DFT code, once with HSE06 and twice with dielectric-dependent PBE0, 6 runs (124 atoms): 230 to 488 s each on 16 vCPUs (Intel Xeon).", "melt and quench of the insulator on the channel with PET-MAD, 10 runs (312 atoms): 1,017 to 2,799 s each on 16 vCPUs (AMD EPYC, Intel Xeon).", "r²SCAN relaxation of the stack in the DFT code, 10 runs (402 atoms): 338 to 903 s each on 16 vCPUs (Intel Xeon)."]}